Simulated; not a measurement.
{"formula": "Ba2CdS2I2", "space_group": "I4/mmm", "property": "electric field gradients and quadrupole couplings", "method": {"name": "r²SCAN+rVV10", "program": "dft", "known_error": "In our tests on 74 crystals, 83 quadrupole couplings of various elements lay typically 10% from the measured ones, and within 25% four times in five, though small ones can be far off."}, "notes": ["The gradients are for atoms at rest. Vzz is the tensor's principal value of largest size. A coupling is the size of eQVzz/h, for the isotope's tabulated quadrupole moment Q (Stone, IAEA, INDC(NDS)-0833, 2021).", "Spin–orbit coupling is left out, which can move the gradients at and beside I. In our tests it moved some heavy elements' by next to nothing, and Bi's in Bi₂Se₃ by over half."], "caution": "The crystal's structure or ground state is in some doubt; see the notes after the results.", "values": {"sites": {"Ba": {"Vzz_1e21_V_per_m2": -1.8, "asymmetry": 0.0, "isotope": "137Ba", "quadrupole_coupling_size_MHz": 10.2, "highest_NQR_line_MHz": 5.12}, "Cd": {"Vzz_1e21_V_per_m2": 19.4, "asymmetry": 0.0}, "S": {"Vzz_1e21_V_per_m2": 6.6, "asymmetry": 0.22, "isotope": "33S", "quadrupole_coupling_size_MHz": 11.1, "highest_NQR_line_MHz": 5.58}, "I": {"Vzz_1e21_V_per_m2": 3.33, "asymmetry": 0.0, "Vzz_axis": "along c (along its bonds to Ba and Cd)", "isotope": "127I", "quadrupole_coupling_size_MHz": 55.4, "highest_NQR_line_MHz": 16.6}}}, "structure": {"cell": {"a": 5.102, "c": 17.709}, "sites": [["Ba", "4e", 0, 0, 0.3876], ["Cd", "2a", 0, 0, 0], ["S", "4c", 0, 0.5, 0], ["I", "4e", 0, 0, 0.184]], "relaxed_in": "r²SCAN+rVV10", "starting_structure": "a calculated one from the Alexandria database"}, "ground_state": {"method": "r²SCAN+rVV10", "program": "dft", "energy_above_hull_meV_per_atom": 14, "magnetic_order": "none"}, "notes_on_the_results": {"notes": ["By Löwdin's projections, I's p orbital along the axis of Vzz holds 1.80 electrons, and the two across it 1.81 each on average. These counts move charge from anions to cations, so they compare only between sites with like neighbours, and to about 0.03 electron. In our tests an imbalance of under 0.2 electron followed the gradient poorly.", "The remaining notes are on the crystal's structure and ground state.", "At its size, the gap in r²SCAN+rVV10 is typically 20 to 40% too narrow, by our tests, and can be under half the real one."]}, "run_times": {"this_property": ["r²SCAN+rVV10 single point with electric field gradients (7 atoms, 200 k-points): 17 s on 4 vCPUs (Intel Xeon).", "r²SCAN+rVV10 single point (7 atoms, 200 k-points): 27 s on 4 vCPUs (Intel Xeon).", "Together these used 2.9 vCPU-minutes."]}}